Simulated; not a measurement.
{"formula": "BaSrCaWO6", "space_group": "Cm", "property": "second-order optical susceptibility", "method": {"name": "r²SCAN perturbation theory to third order, for the electrons at low frequency with the ions held", "program": "The DFT code, with our own scripts for the figures over directions", "known_error": "In our tests on 17 crystals with gaps over 1.5 eV in r²SCAN, a main entry was typically 15% from the one measured with infrared light and at worst 3 times it, in NaNO₂, and small entries were far rougher."}, "notes": ["The response has local fields but no excitons, and keeps r²SCAN's own gap, which is about 3.6 eV on its k-mesh, though a mesh can miss the band edges.", "d is half of χ⁽²⁾, in Voigt's notation with x along a, y along b and z normal to both. Symmetry, and Kleinman's at low frequency, gives the entries that aren't listed, and all change sign in the inverted crystal.", "A powder's d is Kurtz and Perry's root mean square over orientations, which ignores phase matching. The largest d is a size, without its sign.", "Miller's ratio is the powder's d over the cube of the mean linear susceptibility.", "The values leave out spin–orbit coupling.", "The remaining notes are on the crystal's structure and ground state.", "In a wide-gap oxide of Ti, V, Nb, Ta, Mo or W, the gap in r²SCAN is typically 0 to 15% below the measured edge of absorption, by our tests."], "caution": "Some of these results are doubtful; see the notes after them.", "values": {"powder_d_pm_per_V": 0.84, "largest_d_with_pump_and_harmonic_polarised_alike_pm_per_V": 1.16, "light_polarised_for_that_d": "at θ = 77° from z and φ = 55° from x", "d_pm_per_V": {"d33": -1.01, "d12": 0.9, "d31": 0.66, "d13": -0.47, "d32": 0.36, "d11": -0.24}, "refractive_indices_for_light_polarised": {"at θ = 43° from z and φ = 0° from x": 2.019, "along b": 2.019, "at θ = 47° from z and φ = 180° from x": 2.024}, "miller_ratio_pm_per_V": 0.029}, "structure": {"cell": {"a": 10.121, "b": 5.87, "c": 5.92, "beta": 125.15}, "sites": [["Ba", "2a", 0, 0, 0], ["Sr", "2a", 0.4975, 0, 0.4826], ["Ca", "2a", 0.2501, 0, 0.747], ["W", "2a", 0.7487, 0, 0.2472], ["O", "2a", 0.5236, 0, 0.9388], ["O", "2a", 0.976, 0, 0.5315], ["O", "4b", 0.2093, 0.2769, 0.4419], ["O", "4b", 0.2861, 0.2605, 0.0681]], "relaxed_in": "r²SCAN", "starting_structure": "a calculated one from the Materials Project"}, "ground_state": {"method": "r²SCAN", "program": "dft", "energy_above_hull_meV_per_atom": 14, "magnetic_order": "none"}, "notes_on_the_results": {"notes": ["A polar vibration, at 7i cm⁻¹, is too near zero to tell whether the crystal would distort."]}, "run_times": {"this_property": ["r²SCAN DFPT Raman tensors and χ⁽²⁾ with their ground state (10 atoms, 3×3×3 k-mesh, 5×5×5 k-mesh for the density and further k-points of its own for the field's response): 1.7 min on 16 vCPUs (AMD EPYC)."]}}